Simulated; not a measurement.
{"step": "MoO2Cl2* → MoOCl2* + O*", "covered_by": "H*, 6 in the cell, or 5.3 a nm²", "face": "Mo(110)", "about": "Part of a network of reactions for the thermal atomic layer deposition of Mo on itself. The slab was cut from the crystal at rev-vdW-DF2's lattice (a = 3.149 Å), and is 6.7 Å thick, with its lowest 50% of atoms held. In rev-vdW-DF2's tests of this slab with Cl, CO and an adatom, a finer k-mesh than the energies' moved an energy of adsorption by up to 0.03 eV (1.5%), a wider cell (where the site was the same) by 0.02 eV (0.8%), and more held layers by 0.02 eV (0.9%), where the percentages are of those energies' mean size. ", "method": "Plane-wave PAW DFT in our DFT code. rev-vdW-DF2 made the structures and vibrations, from starts that learned potentials proposed, and r²SCAN+rVV10, optB88-vdW and RPBE are single points on those structures. optB88-vdW is close kin to rev-vdW-DF2, so their agreement shows little. RPBE has no dispersion, so it binds large fragments too weakly, to the slab and to each other. A star marks what is adsorbed. Energies are electronic, with no zero-point energy unless they say so. PET-MAD ran with D3 dispersion. The slab is Mo64, with its lowest 32 atoms held, in a cell of 1.12 nm² by 22.5 Å, with a dipole correction. Its k-mesh is 2×2 shifted for structures and 3×3 for energies, which are extrapolated from a Gaussian smearing of 0.2 eV. Each energy had a search for lower electronic states. rev-vdW-DF2's also tested for a magnet, and the other methods have spin only where it found one. In a bond or a structure the slab's atoms are marked (s) and the layer's (l), and z is from the slab's highest atom under the layer alone. Atoms count as bonded within 1.22 times the sum of their covalent radii plus 0.1 Å, and hollows of different stacking aren't told apart. Wavenumbers are with the slab held still, so by the reduced mass the stretch of a bond to one of its atoms is too low, by up to about half where that atom is much the lighter. The layer is held still too, so the stretch of a heavy atom's bond to one of its light atoms can be several times too low. The layer's copies are spectators, and whatever the equation names is added to them. Every structure has that same count, which stay whole on the slab but are arranged anew, and its energy is taken against the layer alone, as its own search arranged it, which needn't be the lowest way. What is added can squeeze the spectators into the rest of a small cell, which can cost more than on a wide face at this coverage. Only a metal atom that is added, bare or in a complex, may bond to spectators, and not if one of its ligands is their like. Any other bond to one counts as another species, and so as another step. Whether such a layer would form, or last at a process's temperature, isn't tested here. Each reactant and product is at its lowest found, in a cell of its own with the whole layer. But MoO2Cl2* was sought by landing the free molecule, so a lower form may lie behind a barrier. A path may pass through such a form, and the values still count from the given one.", "the_layer_alone_in_rev-vdW-DF2": {"copies_by_their_bonds": {"H to 3 Mo": 6}}, "search": "The learned potential PET-MAD began 18 scans and 40 guesses with the bonds half made, tried tops in 96 further arrangements of the spectators, and refined the lowest. DFT tried 4 of its lowest paths, and a lower one may exist. Moves between sites, of the spectators too, are taken to be faster than the step.", "known_errors": ["Against 15 barriers of small molecules on Ru, Rh, Ir and NiAl, derived from measurements (three are those of functionals that match molecular beams, one of them RPBE), the mean absolute error was 0.41 eV (46% of the mean size) in rev-vdW-DF2, 0.50 (55%) in r²SCAN+rVV10, 0.35 (39%) in optB88-vdW and 0.16 (18%) in RPBE. On average rev-vdW-DF2 put the 7 from the gas 0.56 eV (77%) too low, the 5 splittings on the surface 0.29 eV (31%) too low and the 3 recombinations 0.28 eV (22%) too high. In rev-vdW-DF2, 29 differences between them of over 0.2 eV (0.87 on average) were 58% off, and 86% had the right sign. So rev-vdW-DF2 missed our pass mark (0.2 eV and 25%, with differences under 50% off and 85% right in sign). RPBE met it. Trends between faces are barely tested. No measured case had a halogen, a precursor or a large ligand, or was on Mo or a silicide.", "In all 26 whole reactions that were checked against tabulated enthalpies (of metal halides, carbonyls and RuO₄), all four methods put the way from the gaseous precursor to the film too far uphill, by a mean 1.6 to 1.9 eV a molecule (47% to 57% of the mean size). Their spread doesn't show this error, and how it's shared among the steps is unknown.", "That check is of clean faces. Among spectators only two values were checked, water's binding among O on Ru and CO's barrier to burning among O on Rh (with 0.44 of a layer, against the measured 0.5), and the mean absolute error was 0.18 eV (20% of the mean size) in rev-vdW-DF2, 0.33 (37%) in r²SCAN+rVV10, 0.18 (21%) in optB88-vdW and 0.27 (30%) in RPBE. These are too few for a pass.", "A lower arrangement may exist. A fragment that is no step's reactant has seldom had such a start.", "Of 161 random states and tops on covered faces, a search twice as long from another seed found one lower by over 0.1 eV for 29 (18%), by 1.12 eV at most, and only a higher one for 25. It found one for 1 of the 2 that had none.", "In 14 random cases with no spin in the narrower cells, VASP's r²SCAN+rVV10 gave the saddles' heights over their two ends within 0.008 eV of this program's on average (1.0% of their mean size), and 0.04 eV at worst."], "outcome": "The top is a saddle that was converged on DFT's forces, with a negative curvature along its mode. DFT relaxations from its two sides gave the structures before and after it. Those could stop at 0.05 eV/Å, so either may be a shelf and no true minimum.", "top_above_the_reactants_eV": {"covered": {"rev-vdW-DF2": 0.29, "r²SCAN+rVV10": 0.31, "optB88-vdW": 0.3, "RPBE": 0.2, "range": "0.11 eV, 40% of their mean size (0.02 eV without RPBE)"}, "clean": {"rev-vdW-DF2": 0.29, "r²SCAN+rVV10": 0.36, "optB88-vdW": 0.23, "RPBE": 0.07}}, "top_above_the_free_molecule_eV": {"covered": {"rev-vdW-DF2": -4.6, "r²SCAN+rVV10": -5.13, "optB88-vdW": -4.59, "RPBE": -2.63, "range": "2.50 eV, 59% of their mean size (0.54 eV without RPBE)", "signs": "agree"}, "clean": {"rev-vdW-DF2": -4.7, "r²SCAN+rVV10": -5.21, "optB88-vdW": -4.72, "RPBE": -2.8}}, "rise_of_the_top_from_the_clean_face_eV": {"rev-vdW-DF2": 0.1, "r²SCAN+rVV10": 0.08, "optB88-vdW": 0.12, "RPBE": 0.18, "range": "0.10 eV, 83% of their mean size (0.04 eV without RPBE)", "signs": "agree"}, "entrance": "PET-MAD pressed the molecule through the layer onto the slab and lifted it off in several ways, and DFT relaxed only the highest point of the lowest one or two, with the height of its centre held and springs that keep its bonds from stretching far, which can raise it. A point whose layer then moved by over 0.8 Å is passed over, so the easiest way in may be lower. It lay 2.0 Å from the slab, and at -0.80 eV against the free molecule in rev-vdW-DF2. So no clear barrier over the gas was seen, but the potential may hide one further in. In rev-vdW-DF2 it takes 1.3 eV/Å to hold it there, so it's on a steep slope, and the top lies elsewhere. The layer moved by up to 0.5 Å in that relaxation, so a point further in may lie higher.", "rates": {"about": "By transition-state theory, at kT/h over the highest in free energy of the top and the two sides, with no tunnelling, diffusion or count of equivalent paths. Where two fragments meet, a constant is per site, and is to be multiplied by both coverages. The adsorbate's atoms vibrate harmonically on a rigid slab, with imaginary modes and those under 50 cm⁻¹ raised to that, which understates the entropy of what is loosely bound. They leave out the layer's own vibrations and the entropy of its arrangements. The products apart have no energy here, so no rise to them is counted.", "°C": [200, 300, 400], "forward": {"rev-vdW-DF2_zero_point_change_to_the_top_eV": -0.01, "rev-vdW-DF2_prefactor_over_the_top_at_300_°C_per_s": "1.2e+13", "log10_rate_constant_per_s": {"rev-vdW-DF2": [10.1, 10.6, 11.0], "r²SCAN+rVV10": [9.9, 10.5, 10.9], "optB88-vdW": [10.0, 10.6, 11.0], "RPBE": [11.0, 11.4, 11.7], "range": [1.1, 0.9, 0.8], "range_without_RPBE": [0.2, 0.1, 0.1]}}, "from_the_gas": {"about": "Of an ideal gas that is trapped at every collision, and then either leaves or takes this step, on 15 sites a nm². It assumes a free way to where the path begins, which may be a ready hole in the layer, so the real chance may be orders of magnitude lower.", "collisions_per_site_and_s_at_10_Pa": [5700.0, 5200.0, 4800.0], "log10_chance_per_collision_if_the_way_in_is_free": {"rev-vdW-DF2": [0.0, 0.0, 0.0], "r²SCAN+rVV10": [0.0, 0.0, 0.0], "optB88-vdW": [0.0, 0.0, 0.0], "RPBE": [0.0, 0.0, 0.0], "range": [0.0, 0.0, 0.0], "range_without_RPBE": [0.0, 0.0, 0.0]}}}, "in_rev-vdW-DF2": {"apart": {"MoO2Cl2*": "Mo to 4 Mo; Cl to 2 Mo; Cl to 1 Mo; O to 3 Mo; O to 2 Mo"}, "along_the_path": {"before": {"eV_against_the_top_on_the_structures_mesh": -0.1, "parting_Mo1–O5_Å": 2.43, "bonded": "Mo to 3 Mo; Cl to 2 Mo; Cl to 1 Mo; O to 1 Mo; O to 3 Mo"}, "top": {"eV_against_the_top_on_the_structures_mesh": 0.0, "parting_Mo1–O5_Å": 3.15, "bonded": "Mo to 3 Mo; Cl to 2 Mo (×2); O to 1 Mo; O to 3 Mo"}, "after": {"eV_against_the_top_on_the_structures_mesh": -0.06, "parting_Mo1–O5_Å": 3.28, "bonded": "Mo to 4 Mo; Cl to 3 Mo (×2); O to 1 Mo; O to 3 Mo"}}, "at_the_top": {"bonds_to_the_slab_Å": {"Mo1–Mo(s)": [2.47, 2.54, 2.86], "Cl2–Mo(s)": [2.59, 2.84], "Cl3–Mo(s)": [2.61, 2.69], "O4–Mo(s)": [1.98], "O5–Mo(s)": [2.0, 2.08, 2.08]}, "own_bonds_Å": {"Mo1–Cl2": 2.59, "Mo1–Cl3": 2.61, "Mo1–O4": 1.85}, "bader_charge_e": -2.29, "bader_charges_e": {"Mo1": 0.92, "Cl2": -0.6, "Cl3": -0.59, "O4": -0.96, "O5": -1.06}, "work_function_eV": {"the_layer_alone": 4.86, "with_it": 4.79}, "wavenumbers_cm-1": "24i 53 74 115 133 150 171 197 218 226 351 371 412 501 641", "to_the_nearest_spectators_Å": ["O5–H(l) 2.74", "O5–H(l) 3.14", "Cl2–H(l) 3.20"], "structure_Å": "Mo1 0.00 0.00 1.98; Cl2 -0.76 2.45 2.32; Cl3 2.45 0.86 2.22; O4 -0.53 -1.77 2.16; O5 -3.02 -0.46 1.19; Mo(s) -0.56 -2.19 0.23; Mo(s) -1.55 0.41 0.01; Mo(s) 1.28 0.47 -0.08; Mo(s) -2.37 2.99 0.04; Mo(s) 0.28 3.04 0.02; Mo(s) 3.96 0.43 0.03; Mo(s) -3.25 -2.16 0.01; Mo(s) -4.30 0.50 0.00; H(l) -5.76 -0.54 1.15; H(l) -4.82 -3.04 1.12; H(l) 1.77 3.95 1.05"}}, "doubts": ["Some of these results are doubtful; see the notes after them."], "notes_on_the_results": {"doubts": ["On PET-MAD 13 of 56 starts of MoO2Cl2* broke up, so it may split where it reaches the slab, as most of those starts put it in a ready hole in the layer. Its state is only the lowest that stayed whole.", "On PET-MAD 51 of 64 starts of MoO2Cl2* on the clean face broke up, so it may split as it lands. Its state is only the lowest that stayed whole."]}, "run_times": ["a search for a fragment's layers with the learned potential PET-MAD (90 atoms): 822 s on 16 vCPUs (AMD EPYC).", "anneals by molecular dynamics, and relaxations with a learned potential, and not DFT (70 atoms): 67 s on one shared H100.", "relaxations with a learned potential, and not DFT (70 atoms): 1 s on one shared H100.", "rev-vdW-DF2 relaxation of a slab in our DFT code, 5 runs (70 atoms): 33 to 92 s each on 16 vCPUs (AMD EPYC, Intel Xeon).", "rev-vdW-DF2 single point on a slab in our DFT code, with a search for lower electronic states, 3 runs (70 to 75 atoms): 25 to 339 s each on 16 vCPUs (AMD EPYC).", "a search for a fragment's poses with the learned potential PET-MAD (69 atoms): 303 s on 16 vCPUs (AMD EPYC).", "a search for a step's saddles with the learned potential PET-MAD, 3 runs (69 to 75 atoms): 516 to 1,888 s each on 16 vCPUs (AMD EPYC).", "a search for a fragment's poses among spectators with the learned potential PET-MAD (75 atoms): 317 s on 16 vCPUs (AMD EPYC).", "rev-vdW-DF2 search for a saddle and its ends in our DFT code, with the learned potential PET-MAD choosing the steps (75 atoms): 1,995 s on 16 vCPUs (AMD EPYC).", "r²SCAN+rVV10 single point on a slab in our DFT code, with a search for lower electronic states, 2 runs (70 to 75 atoms): 101 to 164 s each on 16 vCPUs (AMD EPYC).", "optB88-vdW single point on a slab in our DFT code, with a search for lower electronic states, 2 runs (70 to 75 atoms): 54 to 65 s each on 16 vCPUs (AMD EPYC).", "RPBE single point on a slab in our DFT code, with a search for lower electronic states, 2 runs (70 to 75 atoms): 43 to 73 s each on 16 vCPUs (AMD EPYC).", "rev-vdW-DF2 force constants of an adsorbate by finite differences in our DFT code (75 atoms): 497 s on 16 vCPUs (AMD EPYC)."]}